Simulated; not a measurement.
{"formula": "Ag2VF8", "space_group": "C2/m", "property": "magnetic ground state among collinear orders", "method": {"name": "r²SCAN+rVV10", "program": "dft", "known_error": "On oxides and halides that come out as metals without a U in our tests, it told rightly whether a magnet has a net moment or is an antiferromagnet in 25 of 44, and gave moments to 32 of 38 that have no magnetic order. Its competing phases and elements may have used one too. Put on one zero, their energies agreed within 0.13 meV per atom in nine of ten, but about one magnetic run in fifty ended in another state."}, "notes": ["The moments are spins alone, and a site's is that within a sphere whose radius is about 0.4 of its atom's shortest bond.", "A label such as F2 counts that element's sites, in the structure's order.", "Without a U, r²SCAN+rVV10 can turn an insulating oxide or halide with moments into a metal.", "r²SCAN+rVV10 can give a metal moments that are too large, or that the real one lacks, and can choose the wrong order."], "caution": "Some of these results are doubtful; see the notes after them.", "structure": {"cell": {"a": 9.34, "b": 7.376, "c": 4.392, "beta": 105.76}, "sites": [["Ag", "4i", 0.3576, 0, 0.6768], ["V", "2a", 0, 0, 0], ["F", "4i", 0.1196, 0, 0.7487], ["F", "4i", 0.392, 0, 0.2007], ["F", "8j", 0.1145, 0.1713, 0.2353]], "relaxed_in": "r²SCAN+rVV10", "starting_structure": "a calculated one from the Alexandria database"}, "values": {"magnetic_order": "ferromagnetic", "kind_of_order_is_decided_in_this_method": false, "net_moment_μB_per_formula_unit": 1.0, "magnetisation_T": 0.08, "site_moments_μB": {"Ag": 0.31, "F2": 0.17}, "spin_polarisation_at_fermi_level_percent": -100, "whole_band_gap_of_the_insulating_spin_eV": 0.94, "list_of_orders": [{"order": "spins opposed in none of the Ag–Ag pairs at 3.32 Å, all at 4.28 Å and none at 4.39 Å", "energy_meV_per_magnetic_atom": 0.0}, {"order": "parallel spins", "energy_meV_per_magnetic_atom": 0}, {"order": "spins opposed in all of the Ag–Ag pairs at 3.32 Å, all at 4.28 Å and none at 4.39 Å", "energy_meV_per_magnetic_atom": 17.0}, {"order": "spins opposed in all of the Ag–Ag pairs at 3.32 Å, none at 4.28 Å and all at 4.39 Å (0.2 μB on Ag)", "energy_meV_per_magnetic_atom": 35}]}, "ground_state": {"method": "r²SCAN+rVV10", "program": "dft", "energy_above_hull_meV_per_atom": 41}, "notes_on_the_results": {"notes": ["By their coarse meshes of k-points, the list's energies can be several meV off.", "The polarisation is averaged over about 0.1 eV, and is negative since it favours the minority spin.", "The crystal's relaxation moved far from the starting structure.", "The magnetic order is undecided, since the lowest states are too close to rank with confidence. One of them has opposed spins and no net moment, and the values are for another. The pairs that F bridges at over 140° are Ag–F–Ag at 4.39 Å (164°).", "This is the lowest state found from 16 collinear starts. The list's distances and energies, per Ag, are from rougher runs with fewer k-points, on the structure relaxed from parallel spins. With the full k-points, and relaxed only where that promised a gain, the best other state lies within 0.1 meV per Ag of it. The list leaves out the state without moments, which lies at +42.", "It is a half-metal, with its gap in the majority spin."]}}